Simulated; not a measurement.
{"formula": "Ni4Au2Si7", "space_group": "C2/m", "property": "Seebeck coefficient against doping and temperature", "of": {"carriers": "electrons"}, "method": {"name": "Boltzmann equation at a constant relaxation time, on r²SCAN's bands with spin–orbit coupling", "program": "The DFT code and BoltzTraP2 26.3.1", "known_error": "In our tests on six undoped semimetals at 300 K, it had the wrong sign in four, and missed the measured coefficients by 9 to 177 μV/K. In later tests with the DFT code on ScAs and WSi₂, whose bands overlap by over 1 eV, it had the right signs, and missed their small coefficients by up to 7 μV/K. Our only test on a doped crystal whose bands overlap by over 0.1 eV in r²SCAN was Cu₃SbSe₄, which is really a semiconductor, and there it missed measured coefficients by up to 340 μV/K."}, "notes": ["Each mass is that of one parabolic band with as many electrons and the same conductivity or Seebeck coefficient. Those are of the electrons alone, and count the undoped crystal's own among them. The Seebeck mass is null where no such band was found.", "The values without an axis are for grains of all orientations side by side. In so low a symmetry the axes are the conductivity's principal ones, which are found anew at each doping and temperature.", "While one sign of carrier conducts, the coefficient depends on how the relaxation time changes with energy, and not on its length. The second set of values has scattering in proportion to the density of states, which in doped crystals missed measurements by more, nearly always falling short, and sometimes had the wrong sign. Among undoped semimetals it had the measured sign in CoSi, NbP, NbAs, TaAs and ScAs, but on r²SCAN's bands not in Fe₂VAl.", "Doping only moves the Fermi level in the static crystal's bands, which is crude at 10²¹ per cm³. Phonon drag and polarons are left out, and whether the crystal can be so doped or so heated isn't calculated."], "caution": "Some of these results are doubtful; see the notes after them.", "structure": {"cell": {"a": 12.775, "b": 3.757, "c": 7.938, "beta": 109.98}, "sites": [["Ni", "4i", 0.1552, 0, 0.588], ["Ni", "4i", 0.4943, 0, 0.8318], ["Au", "4i", 0.3066, 0, 0.9067], ["Si", "2a", 0, 0, 0], ["Si", "4i", 0.0051, 0, 0.3353], ["Si", "4i", 0.3345, 0, 0.5755], ["Si", "4i", 0.3468, 0, 0.2421]], "relaxed_in": "r²SCAN", "starting_structure": "a calculated one from the Materials Project"}, "values": {"seebeck_coefficient_microvolt_per_K": null}, "ground_state": {"method": "r²SCAN", "program": "dft", "energy_above_hull_meV_per_atom": 0, "magnetic_order": "none"}, "notes_on_the_results": {"notes": ["The interpolation misses further points by about 18 meV and puts a band edge 96 meV beyond every calculated level, which is more than our check allows. So the figures are only a guide, and aren't counted as this crystal's values.", "The undoped crystal's own electrons and holes change the coefficient by 10 μV/K or more up to 10²¹ per cm³ at 300 K, up to 10²¹ at 600 K and up to 10²¹ at 900 K, and the second set's often at heavier doping and lower temperature too. Those values, of which some even have their sign reversed, hang on the overlap, and on giving electrons and holes the same relaxation time.", "The bands have an overlap of 2.61 eV, against an overlap of 2.56 eV without spin–orbit coupling. A narrow gap or an overlap can change much with the method, and these results with it.", "Within 0.3 eV of their bottom, the conduction bands have minima at a point near k = (0.01, 0.47, −0.5) (2 valleys). Here k is in the reciprocal axes of the conventional cell. Valleys with a barrier of under 15 meV between them count as one.", "BoltzTraP2 interpolated the bands from 618 k-points that symmetry leaves distinct, and misses further points in and around the overlap by about 18 meV.", "If the real crystal has a gap, even HSE06 may leave it too narrow or closed, since the structure was relaxed without one, which can move the bonds that set it.", "The undoped values hang on the overlap, and the coefficient above all on the assumption that electrons and holes have the same relaxation time. At 300 and 600 K the two sets disagree even in its sign, so the bands alone don't settle it.", "No doping that was calculated gives the coefficient the carriers' own sign, so they have no power factor."]}, "run_times": {"this_property": ["r²SCAN+SOC single point with band energies, 5 runs (13 atoms, 288 k-points): from 31 s (bands at 32 k-points) to 72 s (bands at 261 k-points) on 16 vCPUs (AMD EPYC), summing to 4.3 min.", "BoltzTraP2, band interpolation and Boltzmann transport (13 atoms, 16 bands, 618 irreducible k-points): 41 s on 4 vCPUs (AMD EPYC).", "BoltzTraP2, band interpolation and search for valleys (13 atoms, 16 bands, 618 irreducible k-points): 26 s on 4 vCPUs (AMD EPYC).", "Together these used 73 vCPU-minutes."]}}